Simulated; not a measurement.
{"formula": "RhAs2", "space_group": "P2_1/c", "property": "point defect", "of": {"defect": "Si on As's site", "site": ["As", "4e", 0.1614, 0.1291, 0.8182]}, "method": {"name": "DD-RSH-CAM supercell at one k-point, with the atoms held where r²SCAN left them after a search in PBEsol, and corrected for its size", "program": "VASP 6.6.1, with our DFT code for the band gap and the permittivities, and pydefect 0.10.1 for the correction", "known_error": "Four deep acceptors' levels were 0.4 to 1.2 eV deeper than measured."}, "notes": ["Those differ slightly, which adds to the error of any difference between the runs, and can by itself fail a check.", "This method can miss carriers that trap themselves on low-spin Co in its oxides, so it may miss one on Rh here, and a shallow level may in truth be deep.", "Only the nearest neighbours are listed, so longer bonds may be left out.", "A shallow level's depth isn't the hybrid's own, since the model takes its mass and permittivity from the study in r²SCAN."], "caution": "Some of these results are doubtful; see the notes after them.", "structure": {"cell": {"a": 6.092, "b": 6.106, "c": 6.178, "beta": 114.17}, "sites": [["Rh", "4e", 0.2278, 0.0009, 0.2114], ["As", "4e", 0.1614, 0.1291, 0.8182], ["As", "4e", 0.3434, 0.6274, 0.1311]], "relaxed_in": "r²SCAN", "starting_structure": "a calculated one from the Materials Project"}, "values": {"host_band_gap_eV": 0.5, "stable_charges": [0, -1], "transition_levels": [{"charges": "0/-1", "above_valence_band_eV": 0.0, "below_conduction_band_eV": 0.5, "kind": "shallow acceptor"}]}, "ground_state": {"method": "r²SCAN", "program": "our DFT code", "energy_above_hull_meV_per_atom": 0, "magnetic_order": "none"}, "notes_on_the_results": {"notes": ["Charges from +1 to −1 were calculated, in a supercell of 72 atoms whose images lie 11.3 Å apart. There, at one mean-value k-point, away from Γ, VASP relaxed seven defect structures with PBEsol, and then, with r²SCAN, the best at each charge that the defect held. A relaxation stops, often at its first step in the second functional, once it is predicted to gain under 4 meV more in the first or 8 meV in the second, and that gain is counted. One that runs out of steps may have up to 50 meV left. The size correction (after Kumagai and Oba) uses a static permittivity of 28 to 30 by axis, from our DFT code's perturbation theory with r²SCAN. That functional gives this crystal a direct gap of only 0.54 eV, so the permittivity is a rough one, from a coarse k-mesh that avoids the points of high symmetry. Of two sites it is on the one that is lowest at a charge of −1, by 0.14 eV in PBEsol. Its other charges were started only there, and on another site its levels may differ.", "VASP then ran DD-RSH-CAM on two of the defect's structures and on the perfect cell, with the atoms held. Those are the states that were stable in r²SCAN or might become so, and the hybrid hasn't tested any other charge. The valence-band top is the perfect cell's highest level, moved by r²SCAN's step from its k-point to the true top, and the gap of 0.5 eV is DD-RSH-CAM's by our DFT code. DD-RSH-CAM's share of exact exchange falls from 100% at short range to 4% at long range, which is the inverse of the crystal's electronic permittivity, and is half way between at 0.3 Å. Where a band edge is made of d levels whose shell isn't full, DD-RSH-CAM's gap can be far too wide: by 1 to 3 eV in the monoxides from MnO to NiO (Liu et al., 2020, J. Phys.: Condens. Matter 32, 015502). In our tests it is 0.7 eV too wide in TiO₂, whose shell is empty, and in LiCoO₂, whose cobalt has no moment, it is 6.5 eV where HSE06 gives 4.2.", "As the Fermi level rises through the gap, the defect's charge goes from 0 to −1. (0/−1) is shallow: no deeper state of its hole was found, and a hydrogen-like model with a calculated band mass of 0.48 free-electron masses binds it by under 0.01 eV. No positive state was found to be stable in the gap.", "Counting from the valence-band top, the study from r²SCAN's energies, in HSE06's gap of 0.7 eV, has (0/−1) shallow, under 0.01 eV from the valence-band top by a hydrogen-like model.", "At a charge of −1, it has 3 Rh at 2.38 to 2.42 Å and 1 As at 2.42 Å, where As had 3 Rh at 2.43 Å and 1 As at 2.46 Å.", "In DD-RSH-CAM some of the charge is in a band at a charge of 0, so that state is left out.", "These further numbers aren't settled. A state at a charge of 0 isn't counted, since some of the charge is in a band. If it is counted, then by DD-RSH-CAM's own states, at 0 and −1, (0/−1) lies 0.03 eV above the valence-band top. The energy of so spread a hole depends on the cell. At its one k-point, the perfect crystal's highest filled level lies 0.18 eV below the valence-band top, and the hole gains up to 0.07 eV by exchange with itself.", "The remaining notes are on the crystal's structure and ground state.", "An estimate puts this formula's other structure higher. It rests on a stored DFT result in ABINIT's r²SCAN, shifted by a fit to the scale of our DFT code's r²SCAN. Only the shift depends on a structure that a learned potential relaxed.", "In r²SCAN, a gap as narrow as this crystal's is often half the real one, or less."]}, "run_times": {"this_property": ["Our DFT code, r²SCAN DFPT permittivity and Born charges with their ground state (12 atoms, 180 k-points, further k-points of its own for the field's response): 3.2 min on 16 vCPUs (AMD EPYC).", "Our DFT code, RPA@r²SCAN dielectric matrix at one q-point with its ground state (12 atoms, 4 k-points, 874 empty bands, 150 eV screening cutoff): 22 s on 16 vCPUs (AMD EPYC).", "Our DFT code, DD-RSH-CAM single point (12 atoms, 72 k-points): 3.0 min on 16 vCPUs (AMD EPYC).", "Our DFT code, DD-RSH-CAM's screened stand-in single point with band energies (12 atoms, 72 k-points, bands at 7 k-points): 4.4 min on 16 vCPUs (AMD EPYC).", "Our DFT code, r²SCAN single point (12 atoms, 48 k-points): 6 s on 4 vCPUs (AMD EPYC).", "Our DFT code, HSE06 single point with band energies (12 atoms, 72 k-points, bands at 7 k-points): 2.9 min on 16 vCPUs (AMD EPYC).", "Our DFT code, r²SCAN single point with band energies (12 atoms, 96 k-points, bands at 4 k-points): 9 s on 4 vCPUs (AMD EPYC).", "Our DFT code, r²SCAN DFPT permittivity and Born charges with their ground state (12 atoms, 40 k-points): 3.3 min on 16 vCPUs (AMD EPYC).", "Our DFT code, r²SCAN DFPT Γ-point phonons with their ground state (12 atoms, 40 k-points): 11 min on 16 vCPUs (AMD EPYC).", "pydefect, finite-size charge corrections, 7 runs: 3 to 4 s each on 4 vCPUs (AMD EPYC), summing to 22 s.", "Its runs, timed or not, include those on the perfect crystal, and the semilocal search for the defect's structures."]}}